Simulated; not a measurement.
{"formula": "BaPtAl", "space_group": "P4/nmm", "property": "electric field gradients and quadrupole couplings", "method": {"name": "r²SCAN+rVV10", "program": "dft", "known_error": "In our tests on 74 crystals, 83 quadrupole couplings of various elements lay typically 10% from the measured ones, and within 25% four times in five, though small ones can be far off."}, "notes": ["Spin–orbit coupling is left out, which can move the gradients at and beside Pt. In our tests it moved some heavy elements' by next to nothing, and Bi's in Bi₂Se₃ by over half."], "caution": "Some of these results are doubtful; see the notes after them.", "values": {"sites": null}, "structure": {"origin_choice": 2, "cell": {"a": 4.27, "c": 8.631}, "sites": [["Ba", "2c", 0.25, 0.25, 0.3271], ["Pt", "2c", 0.25, 0.25, 0.8429], ["Al", "2a", 0.75, 0.25, 0]], "relaxed_in": "r²SCAN+rVV10", "starting_structure": "a calculated one from the Open Quantum Materials Database"}, "ground_state": {"method": "r²SCAN+rVV10", "program": "dft", "energy_above_hull_meV_per_atom": 24, "magnetic_order": "none"}, "notes_on_the_results": {"notes": ["The gradients are for atoms at rest. Vzz is the tensor's principal value of largest size, in 10²¹ V/m², and η its asymmetry. None is given as a value, since a gradient at Pt didn't settle.", "The gradient at Pt didn't settle, since its Vzz of about +0.16 changes by 0.12 on a coarser mesh of k-points.", "Vzz at other sites: Ba +3.16, Al −0.96.", "At another element's site that isn't called unsure, a coarser mesh of k-points may change the gradient by up to a quarter, or by 0.04 × 10²¹ V/m² where it is small.", "The remaining notes are on the crystal's structure and ground state.", "The crystal's strongest bonds, judged by their lengths, formed layers before its relaxation, and now form a three-dimensional network.", "The crystal lies 24 meV per atom above another structure of this formula, one built by analogy with a form of BaPtGa, in space group P2_13."]}, "run_times": {"this_property": ["r²SCAN+rVV10 single point with electric field gradients (6 atoms, 2,560 k-points, 800 eV cutoff): 24 s on 16 vCPUs (AMD EPYC).", "r²SCAN+rVV10 single point with electric field gradients (6 atoms, 1,210 k-points, 800 eV cutoff): 47 s on 4 vCPUs (AMD EPYC).", "Together these used 9.5 vCPU-minutes."]}}